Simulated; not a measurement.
{"material": "amorphous SiO₂/largely crystalline HfO₂ with an oxide layer of 50% Ba and 50% Mg, at 10.9×10¹⁴ cations/cm²", "family": "thinner and thicker dipole layers between amorphous silica and largely crystalline hafnia", "design": {"dopant": "Ba", "codopant": "Mg", "share": 50, "cations": 12}, "added_cations_1e14_per_cm2": {"Ba": 5.44, "Mg": 5.44}, "method": "Learned potentials made this structure. NEP89 quenched the two films, and PET-MAD relaxed them, and then, with every mass set to 25 u, melted the middle of the stack at 5000 K, held it at 3200 K for 4.5 ps, cooled it to 1400 K in 9 ps and then to 100 K, and relaxed it. r²SCAN at 500 eV (PAW, Γ point, dipole correction) then relaxed it for up to 12 steps, towards 0.12 eV/Å. Atoms tagged 0 stayed where the potentials put them, and those tagged 2 moved as one body. The undoped stacks' and crystalline oxides' values were calculated beforehand in the DFT code, with the same PAW files. A threshold shift is the vacuum step of a blank, which is the same stack with a layer of HfO₂, less this stack's. The blank's layer has as many cations as this one. What HSE06 adds to the blank is taken from a blank with eight. No cell was tested for whether bonds still join the silica to the hafnia.", "check_against_measurements": "At this dose the method failed its check. With La, Al and Y, mean shifts from the blank were 0.37 V off, where predicting no shift gives 0.29, though the three came out in the measured order. From the stack with no layer, which wasn't the check's zero, they were 0.20 V off. The measured values were interpolated or scaled from other doses, and the other elements and quantities are unchecked at this one. No measured shift was compared for Ba. Measured with Mg alone, in other stacks: −0.2 V (Ritzenthaler et al., ICICDT 2015) and −0.5 V (Sato et al., VLSI Symposium 2008), both at unknown doses.", "limits": "There is no silicon channel, gate metal or fixed charge, and the layer was put at the interface by hand. The potentials have no explicit long-range electrostatics. PET-MAD's energies favour large dipoles more than r²SCAN's do, so it probably exaggerates differences between layers. The slab's free faces can set its gap. The melt's height is fixed by an assumed volume for each oxide, which the added thickness mostly repeats.", "note": "This is one small glass. Its step scatters from glass to glass by 0.6 to 1.2 V, depending on the layer, so only the mean of many is a prediction. A state's shares are as the DFT code divides it among the atoms, and another division would give other shares.", "zero_of_the_shifts": "The blank only adds HfO₂ to HfO₂, which should shift nothing, yet its vacuum step lies 0.41 ± 0.05 V from that of the stack with no layer, for an unknown cause. So the zero of these shifts is unsure by about that much, and those from the blank were mostly more negative than the measured ones.", "threshold_shift_of_all_cells_V": {"mean": -1.386, "standard_error": 0.094, "cells": 127, "mean_from_the_stack_with_no_layer": -0.976}, "r2SCAN": {"vacuum_step_hafnia_less_silica_eV": 0.714, "slab_gap_eV": 3.659, "highest_filled_state_shares": {"Si": 0.0, "O": 0.95, "Hf": 0.05, "Mg": 0.0, "Ba": 0.0}, "lowest_empty_state_shares": {"Si": 0.23, "O": 0.66, "Hf": 0.01, "Mg": 0.02, "Ba": 0.09}, "threshold_shift_V": -2.377, "largest_force_left_eV_per_angstrom": 0.096, "dopants": {"Ba": {"effective_coordination_number": 5.23, "oxygen_bond_angstrom": 2.685, "share_of_its_oxygens_on_Si": 0.61, "share_of_its_oxygens_on_Hf": 0.46}, "Mg": {"effective_coordination_number": 4.24, "oxygen_bond_angstrom": 2.003, "share_of_its_oxygens_on_Si": 0.37, "share_of_its_oxygens_on_Hf": 0.63}}, "Si_O_Si_bridges": 40, "oxygens_on_one_Si": 16, "O_O_bonds": 0}, "structure_from_the_learned_potentials": {"cell_angstrom": [10.5, 10.5, 30.0], "elements": "Si O O Si O O O O O O O O O O Si O O O O Si O Si O Si O O O Si O O Si O Si Si O O O O O Si O O Si Si Si Si Si O O O O O O Si Si O O O Si Si Si Si O O O O O O Si Si O O O O O Hf O O Hf Hf O O O Hf Hf O Hf O Hf O O Hf O O O O O O O O O O Hf Hf O Hf O Hf Hf Hf O O Hf O O O O O O O O Hf O O O O O O Hf O O Hf O Hf Hf O Hf O Hf Hf Hf O O O Mg Ba Ba Mg O Mg O Ba O O O O Mg Mg Mg Ba O Ba O O O O O Ba", "tags": "011000001100101101111111010100100110011011101011111001101100001100000110122221121212221222111222221221211121111121112211121121211222111122212122111111111111111111111111", "positions_angstrom": [[5.218, 5.362, 8.078], [1.894, 8.123, 12.414], [8.362, 3.632, 9.361], [4.324, 3.213, 6.19], [1.137, 1.319, 6.005], [6.629, 0.207, 6.208], [0.399, 10.289, 8.159], [4.559, 6.758, 7.519], [3.172, 3.432, 9.986], [7.659, 3.165, 12.938], [2.836, 3.386, 5.548], [2.194, 7.564, 6.735], [0.962, 8.543, 10.075], [7.838, 1.337, 8.325], [2.026, 4.152, 8.968], [9.185, 5.94, 10.166], [4.456, 1.588, 6.318], [8.946, 9.177, 9.588], [6.204, 8.279, 12.961], [8.282, 1.691, 12.704], [5.28, 5.11, 9.683], [4.247, 9.948, 9.557], [3.433, 0.377, 10.524], [4.76, 3.672, 10.379], [0.028, 6.51, 5.587], [5.429, 9.137, 10.42], [10.154, 7.907, 7.74], [0.554, 8.616, 11.65], [5.563, 3.87, 5.313], [4.366, 4.037, 7.612], [0.486, 6.28, 16.294], [4.326, 9.26, 6.367], [7.028, 4.199, 6.015], [9.566, 4.698, 9.194], [9.707, 7.718, 11.967], [3.38, 8.829, 8.731], [7.637, 2.713, 6.224], [4.319, 7.106, 11.656], [4.703, 3.584, 11.994], [1.472, 2.885, 6.284], [0.493, 4.027, 13.603], [7.066, 7.25, 10.733], [5.742, 7.917, 11.488], [0.607, 7.782, 6.417], [3.096, 7.099, 12.748], [0.201, 0.11, 6.538], [8.51, 6.748, 11.415], [2.266, 5.606, 8.546], [7.472, 0.47, 13.345], [9.737, 1.702, 13.447], [5.3, 2.423, 14.358], [1.792, 2.91, 7.876], [9.182, 0.542, 6.227], [1.858, 4.754, 13.954], [7.573, 2.256, 9.693], [9.522, 5.233, 7.636], [5.965, 2.595, 9.936], [2.39, 5.646, 12.714], [10.381, 8.952, 8.972], [7.81, 1.194, 6.723], [5.103, 0.162, 6.76], [3.623, 8.076, 7.306], [0.464, 4.001, 9.697], [8.294, 1.569, 10.987], [5.194, 0.178, 8.367], [0.514, 9.245, 5.703], [6.644, 5.122, 7.31], [0.252, 3.848, 5.811], [9.777, 5.136, 6.049], [4.619, 3.689, 13.63], [0.254, 10.052, 12.221], [8.309, 4.967, 5.328], [6.33, 1.796, 19.363], [5.406, 8.448, 22.862], [5.407, 5.729, 22.678], [1.91, 6.984, 24.259], [1.908, 5.73, 22.678], [3.73, 4.704, 21.037], [8.909, 5.43, 20.458], [5.404, 1.728, 24.251], [7.089, 9.795, 21.032], [3.654, 0.435, 24.616], [9.211, 9.041, 18.656], [7.155, 9.566, 23.148], [0.156, 4.321, 23.165], [1.904, 3.203, 22.869], [2.821, 8.932, 15.556], [7.153, 2.875, 24.685], [8.903, 1.728, 24.253], [8.906, 3.206, 22.872], [10.045, 7.07, 20.106], [1.921, 0.415, 20.574], [1.36, 2.009, 19.527], [7.155, 8.13, 24.681], [1.9, 0.48, 22.664], [8.91, 5.734, 22.684], [8.903, 0.481, 22.664], [1.908, 8.45, 22.861], [0.177, 4.59, 20.997], [0.154, 2.875, 24.687], [5.404, 0.477, 22.663], [7.112, 4.37, 20.946], [3.656, 4.318, 23.158], [7.087, 3.518, 18.816], [3.413, 2.137, 17.678], [5.545, 5.698, 20.584], [3.658, 8.132, 24.68], [0.615, 8.349, 18.854], [3.484, 3.179, 19.351], [0.39, 3.485, 18.518], [2.174, 7.419, 19.756], [0.229, 9.643, 20.902], [5.407, 6.982, 24.26], [3.76, 8.254, 17.124], [3.624, 9.65, 20.977], [3.706, 1.657, 20.647], [7.153, 0.434, 24.62], [3.659, 5.687, 24.632], [5.184, 4.329, 18.995], [4.975, 7.027, 19.31], [1.267, 10.123, 15.844], [3.657, 9.566, 23.144], [7.821, 5.531, 18.563], [0.435, 2.417, 16.842], [7.157, 5.687, 24.638], [9.059, 3.451, 19.27], [8.907, 8.453, 22.87], [7.448, 7.002, 20.744], [8.619, 8.617, 20.466], [5.406, 3.202, 22.866], [0.164, 5.687, 24.641], [1.903, 1.728, 24.252], [6.878, 3.608, 16.84], [5.447, 0.453, 20.507], [3.774, 8.532, 19.102], [5.144, 9.976, 18.844], [0.158, 9.568, 23.146], [0.151, 0.433, 24.621], [8.909, 6.985, 24.266], [8.274, 5.49, 16.582], [7.156, 4.32, 23.163], [4.034, 10.291, 15.063], [3.654, 2.876, 24.681], [0.161, 8.131, 24.68], [6.927, 3.461, 14.795], [9.473, 9.565, 14.465], [1.049, 1.497, 10.933], [9.096, 4.46, 13.32], [3.068, 3.692, 14.177], [6.526, 6.593, 13.939], [8.056, 5.96, 12.73], [5.437, 0.988, 16.745], [1.138, 7.546, 17.042], [10.362, 5.215, 17.37], [6.852, 6.549, 15.833], [5.462, 4.954, 14.161], [10.274, 2.763, 15.039], [1.764, 0.986, 17.249], [1.866, 5.676, 20.644], [5.019, 0.34, 12.834], [1.967, 9.936, 18.731], [7.336, 8.204, 8.238], [9.651, 6.756, 15.522], [3.532, 7.489, 14.247], [2.087, 4.543, 18.878], [8.769, 4.076, 15.203], [1.67, 5.598, 15.364], [4.514, 5.753, 16.75]]}, "structure_after_r2SCAN": {"cell_angstrom": [10.5, 10.5, 30.0], "elements": "Si O O Si O O O O O O O O O O Si O O O O Si O Si O Si O O O Si O O Si O Si Si O O O O O Si O O Si Si Si Si Si O O O O O O Si Si O O O Si Si Si Si O O O O O O Si Si O O O O O Hf O O Hf Hf O O O Hf Hf O Hf O Hf O O Hf O O O O O O O O O O Hf Hf O Hf O Hf Hf Hf O O Hf O O O O O O O O Hf O O O O O O Hf O O Hf O Hf Hf O Hf O Hf Hf Hf O O O Mg Ba Ba Mg O Mg O Ba O O O O Mg Mg Mg Ba O Ba O O O O O Ba", "tags": "011000001100101101111111010100100110011011101011111001101100001100000110122221121212221222111222221221211121111121112211121121211222111122212122111111111111111111111111", "positions_angstrom": [[5.218, 5.362, 8.078], [1.991, 8.129, 12.375], [8.417, 3.603, 9.403], [4.324, 3.213, 6.19], [1.137, 1.319, 6.005], [6.629, 0.207, 6.208], [0.399, 10.289, 8.159], [4.559, 6.758, 7.519], [3.206, 3.438, 9.957], [7.836, 3.25, 12.778], [2.836, 3.386, 5.548], [2.194, 7.564, 6.735], [0.996, 8.498, 10.021], [7.838, 1.337, 8.325], [2.038, 4.149, 8.961], [9.269, 5.947, 10.141], [4.456, 1.588, 6.318], [8.951, 9.157, 9.598], [6.348, 8.396, 12.802], [8.444, 1.758, 12.672], [5.307, 5.112, 9.674], [4.263, 9.942, 9.543], [3.502, 0.36, 10.556], [4.794, 3.668, 10.338], [0.028, 6.51, 5.587], [5.536, 9.17, 10.29], [10.154, 7.907, 7.74], [0.648, 8.622, 11.602], [5.563, 3.87, 5.313], [4.366, 4.037, 7.612], [0.62, 6.463, 16.06], [4.326, 9.26, 6.367], [7.028, 4.199, 6.015], [9.602, 4.685, 9.193], [9.8, 7.729, 11.922], [3.38, 8.829, 8.731], [7.637, 2.713, 6.224], [4.439, 7.172, 11.488], [4.743, 3.544, 11.941], [1.472, 2.885, 6.284], [0.664, 4.114, 13.376], [7.149, 7.273, 10.6], [5.855, 7.973, 11.363], [0.607, 7.782, 6.417], [3.251, 7.135, 12.608], [0.201, 0.11, 6.538], [8.581, 6.812, 11.337], [2.28, 5.601, 8.53], [7.704, 0.655, 13.581], [9.97, 1.822, 13.232], [5.462, 2.512, 14.27], [1.792, 2.91, 7.876], [9.182, 0.542, 6.227], [2.011, 4.838, 13.797], [7.594, 2.238, 9.7], [9.522, 5.233, 7.636], [5.986, 2.593, 9.883], [2.609, 5.657, 12.539], [10.381, 8.952, 8.972], [7.81, 1.194, 6.723], [5.103, 0.162, 6.76], [3.623, 8.076, 7.306], [0.499, 3.997, 9.703], [8.216, 1.46, 10.991], [5.194, 0.178, 8.367], [0.514, 9.245, 5.703], [6.644, 5.122, 7.31], [0.252, 3.848, 5.811], [9.777, 5.136, 6.049], [4.73, 3.748, 13.57], [0.36, 10.061, 12.162], [8.309, 4.967, 5.328], [6.524, 1.887, 19.07], [5.624, 8.568, 22.548], [5.625, 5.848, 22.364], [2.127, 7.103, 23.945], [2.126, 5.849, 22.364], [3.95, 4.826, 20.733], [9.122, 5.579, 20.169], [5.622, 1.848, 23.937], [7.292, 9.937, 20.726], [3.872, 0.554, 24.302], [9.37, 9.198, 18.327], [7.373, 9.685, 22.834], [0.374, 4.44, 22.851], [2.121, 3.323, 22.555], [3.009, 9.067, 15.25], [7.37, 2.995, 24.371], [9.121, 1.848, 23.94], [9.123, 3.326, 22.558], [10.21, 7.24, 19.804], [2.151, 0.574, 20.279], [1.613, 2.193, 19.271], [7.373, 8.249, 24.368], [2.117, 0.599, 22.35], [9.128, 5.854, 22.37], [9.12, 0.601, 22.351], [2.126, 8.57, 22.547], [0.426, 4.729, 20.612], [0.371, 2.994, 24.373], [5.622, 0.597, 22.35], [7.333, 4.488, 20.662], [3.873, 4.438, 22.844], [7.302, 3.606, 18.591], [3.724, 2.229, 17.398], [5.784, 5.842, 20.279], [3.875, 8.251, 24.366], [0.797, 8.55, 18.597], [3.736, 3.291, 19.057], [0.633, 3.677, 18.302], [2.337, 7.545, 19.412], [0.455, 9.775, 20.558], [5.624, 7.101, 23.946], [3.915, 8.416, 16.829], [3.828, 9.768, 20.666], [3.929, 1.771, 20.362], [7.37, 0.553, 24.306], [3.877, 5.806, 24.319], [5.421, 4.453, 18.727], [5.112, 7.132, 19.009], [1.516, 10.347, 15.536], [3.874, 9.686, 22.83], [7.964, 5.666, 18.346], [0.684, 2.598, 16.63], [7.375, 5.806, 24.324], [9.271, 3.597, 18.979], [9.125, 8.572, 22.556], [7.624, 7.146, 20.465], [8.798, 8.758, 20.153], [5.624, 3.322, 22.552], [0.382, 5.807, 24.327], [2.12, 1.848, 23.938], [7.096, 3.74, 16.621], [5.645, 0.552, 20.214], [3.96, 8.67, 18.808], [5.389, 10.044, 18.56], [0.375, 9.688, 22.832], [0.369, 0.553, 24.307], [9.127, 7.104, 23.952], [8.426, 5.597, 16.385], [7.373, 4.44, 22.849], [4.272, 10.362, 14.743], [3.871, 2.995, 24.368], [0.378, 8.25, 24.366], [7.102, 3.559, 14.626], [9.696, 9.612, 14.507], [1.289, 1.684, 11.295], [9.252, 4.593, 13.15], [3.182, 3.754, 14.12], [6.593, 6.717, 13.824], [8.09, 6.032, 12.636], [5.762, 0.972, 16.489], [1.249, 7.797, 16.704], [10.534, 5.438, 17.188], [6.995, 6.666, 15.68], [5.57, 5.042, 14.0], [10.452, 2.877, 14.872], [2.043, 1.181, 16.956], [2.139, 5.8, 20.328], [5.352, 0.487, 12.632], [2.189, 10.102, 18.436], [7.328, 8.31, 8.172], [9.786, 6.864, 15.249], [3.771, 7.509, 14.076], [2.383, 4.688, 18.52], [8.965, 4.177, 15.012], [1.794, 5.742, 15.146], [4.623, 5.87, 16.576]]}, "run_times": ["melt and quench of 2 cells with the learned potential PET-MAD, 64 runs (168 atoms): 2,081 to 5,093 s each on 4 vCPUs (AMD EPYC, Intel Xeon).", "r²SCAN relaxation, 127 runs (168 atoms): 87 to 958 s each on 16 vCPUs (AMD EPYC, Intel Xeon).", "HSE06 single point, 4 runs (168 atoms): 447 to 773 s each on 16 vCPUs (AMD EPYC, Intel Xeon)."]}